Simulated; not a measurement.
{"formula": "Ta2WCr", "space_group": "Fm-3m", "property": "relaxed structure and formation energy", "method": {"name": "r²SCAN", "program": "dft", "known_error": "On magnetic metals in our tests, it missed measured formation enthalpies by 0.08 eV per atom and volumes by 2% on average. Its competing phases and elements may have used any of our builds. Put on one zero, their energies agreed within 0.13 meV per atom in nine of ten, but about one magnetic run in fifty ended in another state."}, "notes": ["A learned potential took the relaxation's first steps, and DFT finished it. No distortion of lower symmetry was looked for, except any that an order of spins or orbitals brings, so the crystal may be unstable against one.", "The values with spin–orbit coupling rest on a further run, with no atom moved and the spins started along c. All the others leave it out.", "The hull is built from a list of measured and predicted phases of these elements, in the same method. Most of those were relaxed by a learned potential and then loosely by DFT, which in a few left the potential's cell as it was.", "In our tests the cohesive energies of 22 transition metals missed by 0.4 eV per atom on average, and a compound carries its elements' errors in proportion.", "The states at the Fermi level are averaged over about 0.1 eV.", "The formation energy is relative to bcc Ta, bcc W and antiferromagnetic bcc Cr.", "Our list of phases has no other structure of this formula, so none was compared.", "r²SCAN puts the magnetic metals Cr, Fe and Co too low in energy beside many of their compounds, so one that has been made can seem unstable, most of all where that element is among its competing phases. In our tests, the formation energies of CoSb, Co₂P, Zr₂Co, HfCo₂, FeGe, FeSi and Cr₃Si lay about 0.1 to 0.2 eV per atom above measured ones, but those of Pt's alloys with Cr or Fe (CrPt₃, FePt, FePt₃ and Fe₃Pt) lay about as far below.", "r²SCAN can give a metal moments that are too large, or that the real one lacks, and can choose the wrong order."], "caution": "Some of these results are doubtful; see the notes after them.", "values": {"formation_energy_eV_per_atom": 0.029, "energy_above_hull_meV_per_atom": 89, "cohesive_energy_eV_per_atom": 6.81, "band_gap_eV": 0.0, "states_at_fermi_level_per_eV_per_atom": 0.88, "unenhanced_sommerfeld_coefficient_mJ_per_K2_per_mol_of_atoms": 2.08, "density_g_per_cm3": 15.49, "volume_Å3_per_atom": 16.02, "magnetic_order": "antiferromagnetic", "kind_of_order_is_decided_in_this_method": true, "net_moment_μB_per_formula_unit": 0.0, "formation_energy_with_spin_orbit_eV_per_atom": 0.029, "band_gap_with_spin_orbit_eV": 0.0, "states_at_fermi_level_with_spin_orbit_per_eV_per_atom": 0.89, "dimensions_of_bonding": 3, "is_polar": false, "nearest_neighbours_Å": {"Ta–Cr": 2.75, "Ta–W": 2.75}, "neighbours": {"Ta": "4 Cr at 2.75 Å, 4 W at 2.75 Å and 6 Ta at 3.18 Å", "W": "8 Ta at 2.75 Å and 6 Cr at 3.18 Å", "Cr": "8 Ta at 2.75 Å and 6 W at 3.18 Å"}, "lowest_mixture_of_other_formulas": [{"formula": "Ta2W", "space_group": "I4/mmm", "share_of_atoms": 0.75, "formation_energy_eV_per_atom": -0.079, "structure_is_from": "Alexandria"}, {"formula": "Cr", "share_of_atoms": 0.25}], "energy_above_that_mixture_meV_per_atom": 89}, "structure": {"cell": {"a": 6.352}, "sites": [["Ta", "8c", 0.25, 0.25, 0.25], ["W", "4a", 0, 0, 0], ["Cr", "4b", 0.5, 0.5, 0.5]], "relaxed_in": "r²SCAN", "before_relaxation": {"source": "a calculated one from the Alexandria database", "space_group": "Fm-3m", "cell": {"a": 6.362}, "sites": [["Ta", "8c", 0.25, 0.25, 0.25], ["W", "4a", 0, 0, 0], ["Cr", "4b", 0.5, 0.5, 0.5]]}}, "notes_on_the_results": {"notes": ["The relaxed crystal is itself among the listed phases, one built by analogy with a form of Ta₂WMo.", "In its magnetic order, a distortion strains the crystal by up to 0.7%, which is averaged out in the structure that is given."]}, "run_times": {"relaxation_and_ground_state": ["The learned potential PET-OMat, first guess at the structure, which DFT may not use (4 atoms): 9 s on 4 vCPUs (AMD EPYC).", "r²SCAN single point, 13 runs: from 4 s (4 atoms, 8×8×8 k-mesh, light settings) to 47 s (8 atoms, 720 k-points, spin-polarised) on 4 vCPUs, summing to 3.1 min.", "r²SCAN relaxation, 3 runs (4 atoms, spin-polarised, 5 steps): from 6 s (8×8×8 k-mesh) to 10 s (9×9×9 k-mesh) on 4 vCPUs (AMD EPYC), summing to 25 s.", "r²SCAN relaxation, 7 runs (spin-polarised): from 6 s (4 atoms, 15×15×15 k-mesh, 5 steps) to 30 s (8 atoms, 720 k-points, 6 steps) on 16 vCPUs, summing to 1.9 min.", "r²SCAN single point (4 atoms, 432 k-points, spin-polarised, light settings): 7 s on 4 vCPUs (Intel Xeon).", "r²SCAN single point with band energies (8 atoms, 640 k-points, bands at 186 k-points, spin-polarised): 36 s on 16 vCPUs (Intel Xeon).", "r²SCAN single point with density of states (8 atoms, 245 k-points, 1,960-point k-mesh for the density of states, spin-polarised): 10 s on 16 vCPUs (Intel Xeon).", "r²SCAN+SOC single point with density of states (8 atoms, 245 k-points, 1,960-point k-mesh for the density of states): 52 s on 16 vCPUs (Intel Xeon).", "Together these used 73 vCPU-minutes."]}}